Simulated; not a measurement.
{"formula": "MgTi3Pd12", "space_group": "P4/mmm", "property": "electric field gradients and quadrupole couplings", "method": {"name": "r²SCAN", "program": "our DFT code", "known_error": "In our tests on 74 crystals, 83 quadrupole couplings of various elements lay typically 10% from the measured ones, and within 25% four times in five, though small ones can be far off."}, "notes": ["The gradients are for atoms at rest. Vzz is the tensor's principal value of largest size. A coupling is the size of eQVzz/h, for the isotope's tabulated quadrupole moment Q (Stone, IAEA, INDC(NDS)-0833, 2021). A site's number counts its element's sites in the structure's order."], "caution": "Some of these results are doubtful; see the notes after them.", "values": {"sites": {"Mg": {"Vzz_1e21_V_per_m2": 0.27, "asymmetry": 0.0, "isotope": "25Mg", "quadrupole_coupling_size_MHz": 1.31, "highest_NQR_line_MHz": 0.392}, "Ti1": {"Vzz_1e21_V_per_m2": 0.02}, "Ti2": {"Vzz_1e21_V_per_m2": -0.09, "asymmetry": 0.0, "Vzz_axis": "along c", "isotope": "49Ti", "quadrupole_coupling_size_MHz": 0.521, "highest_NQR_line_MHz": 0.112}, "Pd1": {"Vzz_1e21_V_per_m2": -5.06, "asymmetry": 0.0, "isotope": "105Pd", "quadrupole_coupling_size_MHz": 80.7, "highest_NQR_line_MHz": 24.2}, "Pd2": {"Vzz_1e21_V_per_m2": -7.06, "asymmetry": 0.0, "isotope": "105Pd", "quadrupole_coupling_size_MHz": 113, "highest_NQR_line_MHz": 33.8}, "Pd3": {"Vzz_1e21_V_per_m2": -8.4, "asymmetry": 0.0, "isotope": "105Pd", "quadrupole_coupling_size_MHz": 134, "highest_NQR_line_MHz": 40.2}, "Pd4": {"Vzz_1e21_V_per_m2": -7.67, "asymmetry": 0.26, "isotope": "105Pd", "quadrupole_coupling_size_MHz": 122, "highest_NQR_line_MHz": 36.2}, "Pd5": {"Vzz_1e21_V_per_m2": -7.36, "asymmetry": 0.02, "isotope": "105Pd", "quadrupole_coupling_size_MHz": 117, "highest_NQR_line_MHz": 35.2}}}, "structure": {"cell": {"a": 3.902, "c": 15.635}, "sites": [["Mg", "1a", 0, 0, 0], ["Ti", "1b", 0, 0, 0.5], ["Ti", "2g", 0, 0, 0.2458], ["Pd", "1c", 0.5, 0.5, 0], ["Pd", "1d", 0.5, 0.5, 0.5], ["Pd", "2h", 0.5, 0.5, 0.2536], ["Pd", "4i", 0, 0.5, 0.1304], ["Pd", "4i", 0, 0.5, 0.377]], "relaxed_in": "r²SCAN", "starting_structure": "a calculated one from the Alexandria database"}, "ground_state": {"method": "r²SCAN", "program": "our DFT code", "energy_above_hull_meV_per_atom": 0, "magnetic_order": "none"}, "notes_on_the_results": {"notes": ["At Ti1, a coarser mesh of k-points changes the gradient by 157%.", "At Ti2, a coarser mesh of k-points changes the gradient by 35%.", "The gradient at Pd1, Pd2, Pd3, Pd4 and Pd5 is what is left of large parts that cancel. In our repeats of gradients over 0.3 × 10²¹ V/m² that passed our other checks, our DFT code's and VASP's sizes differed by over a quarter at 3 of 36 sites of Pd and 12 of 55 of Pt.", "At Mg, Pd1, Pd2, Pd3, Pd4 and Pd5, a coarser mesh of k-points may change the gradient by up to a quarter, or by 0.04 × 10²¹ V/m² where it is small.", "At Ti1 the asymmetry comes out as 0.00, with Vzz along c, and 49Ti's coupling and highest NQR line as 0.102 and 0.022 MHz. Only Vzz is given as a value, and it shows only that the gradient is near zero, since in a metal so small a one may be mostly the k-mesh's noise."]}, "run_times": {"this_property": ["Our DFT code, r²SCAN single point with electric field gradients (16 atoms, 768 k-points): 15 s on 16 vCPUs (Intel Xeon).", "Our DFT code, r²SCAN single point with electric field gradients (16 atoms, 392 k-points): 81 s on 4 vCPUs (Intel Xeon).", "Together these used 9.4 vCPU-minutes."]}}